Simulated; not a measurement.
{"material": "amorphous SiO₂/largely crystalline HfO₂ with an oxide layer of Li", "family": "dipole layers between amorphous silica and largely crystalline hafnia", "design": {"dopant": "Li", "codopant": null, "share": 50}, "added_cations_1e14_per_cm2": {"Li": 7.26}, "method": "Learned potentials made this structure. NEP89 quenched the two films, and PET-MAD relaxed them, and then, with every mass set to 25 u, melted the middle of the stack at 5000 K, held it at 3200 K for 4.5 ps, cooled it to 1400 K in 9 ps and then to 100 K, and relaxed it. r²SCAN at 500 eV (PAW, Γ point, dipole correction) then relaxed it for up to 12 steps, towards 0.12 eV/Å. Atoms tagged 0 stayed where the potentials put them, and those tagged 2 moved as one body. The undoped stacks' and crystalline oxides' values were calculated beforehand in the DFT code, with the same PAW files. A threshold shift is the vacuum step of a blank, which is the same stack with a layer of HfO₂, less this stack's.", "check_against_measurements": "This method missed its check: for six elements, differences between mean shifts were 0.32 V off, where 0.25 was allowed and predicting no change gives 0.44. That supports a large change's direction, and not its size. The other quantities are unchecked. No measured shift was compared for Li.", "limits": "There is no silicon channel, gate metal or fixed charge, and the layer was put at the interface by hand. The potentials have no explicit long-range electrostatics. PET-MAD's energies favour large dipoles more than r²SCAN's do, so it probably exaggerates differences between layers. The slab's free faces can set its gap. The melt's height is fixed by an assumed volume for each oxide, which the added thickness mostly repeats.", "note": "This is one small glass. Its step scatters from glass to glass by 0.6 to 1.2 V, depending on the layer, so only the mean of many is a prediction. A state's shares are as the DFT code divides it among the atoms, and another division would give other shares.", "zero_of_the_shifts": "The blank only adds HfO₂ to HfO₂, which should shift nothing, yet its vacuum step lies 0.26 ± 0.05 V from that of the stack with no layer, for an unknown cause. So the zero of these shifts is unsure by about that much, and those from the blank were mostly more negative than the measured ones.", "threshold_shift_of_all_cells_V": {"mean": -0.852, "standard_error": 0.079, "cells": 126, "mean_from_the_stack_with_no_layer": -0.586}, "r2SCAN": {"vacuum_step_hafnia_less_silica_eV": 0.072, "slab_gap_eV": 3.706, "highest_filled_state_shares": {"O": 0.96, "Si": 0.0, "Hf": 0.04, "Li": 0.0}, "lowest_empty_state_shares": {"O": 0.6, "Si": 0.24, "Hf": 0.09, "Li": 0.06}, "threshold_shift_V": -2.457, "largest_force_left_eV_per_angstrom": 0.058, "dopants": {"Li": {"effective_coordination_number": 2.68, "oxygen_bond_angstrom": 1.916, "share_of_its_oxygens_on_Si": 0.68, "share_of_its_oxygens_on_Hf": 0.58}}, "Si_O_Si_bridges": 40, "oxygens_on_one_Si": 16, "O_O_bonds": 0}, "structure_from_the_learned_potentials": {"cell_angstrom": [10.5, 10.5, 28.0], "elements": "O Si Si Si O O O Si O O O Si Si O Si O Si Si Si O Si O O Si O O O Si Si O O O O O Si O O Si O O Si O O O O Si O O Si O O O O Si O Si O O O Si Si O O Si O O O O O O O O Hf O O Hf O O O O Hf O O Hf Hf O Hf O O O Hf O Hf O O O O O Hf O Hf O O O Hf O O Hf O O Hf Hf O O Hf O O O O Hf Hf O O O O Hf O Hf O O Hf O O O Hf O O O Hf O Hf O O Hf Li O O Li Li O Li Li Li Li Li O", "tags": "111000111110010001101110010110011100010110000011001010110000011100100001212122111212211222111112212121112212111121222211221111222212112222221121111111111111", "positions_angstrom": [[2.778, 3.033, 12.557], [4.605, 5.747, 13.545], [6.627, 7.046, 9.384], [1.159, 3.825, 6.216], [6.919, 7.622, 6.231], [6.469, 1.469, 6.453], [10.043, 4.131, 10.109], [9.737, 2.931, 11.178], [9.734, 0.024, 13.84], [5.964, 1.39, 13.895], [4.173, 6.699, 12.273], [8.874, 3.632, 6.541], [10.361, 4.846, 8.716], [3.833, 9.314, 15.188], [3.841, 4.795, 6.019], [1.033, 4.197, 7.802], [7.846, 0.888, 7.13], [7.521, 0.681, 10.312], [4.266, 10.474, 10.332], [4.77, 3.497, 5.62], [6.527, 7.732, 14.288], [8.335, 2.054, 10.856], [1.373, 8.961, 14.157], [8.081, 8.376, 7.115], [1.217, 0.791, 8.452], [6.148, 8.328, 12.815], [1.856, 8.238, 7.633], [2.298, 9.008, 15.517], [9.715, 8.927, 10.764], [8.982, 2.022, 6.834], [10.392, 9.069, 9.085], [5.621, 4.559, 13.012], [5.674, 7.906, 10.343], [4.033, 9.334, 11.482], [2.26, 1.358, 7.35], [3.602, 4.779, 7.618], [3.718, 9.927, 8.843], [9.761, 3.844, 14.123], [2.317, 4.683, 5.427], [8.421, 9.942, 10.84], [2.093, 1.776, 11.884], [7.567, 8.204, 8.674], [1.594, 2.268, 6.201], [10.159, 4.002, 5.589], [4.715, 6.122, 5.698], [6.066, 3.047, 6.503], [3.435, 4.99, 14.322], [5.857, 0.547, 10.441], [0.318, 7.854, 8.108], [0.245, 6.421, 8.882], [0.453, 9.652, 11.606], [8.157, 9.908, 6.574], [0.591, 2.03, 11.206], [4.162, 3.597, 8.561], [9.501, 3.885, 12.463], [4.975, 8.031, 11.764], [7.372, 3.883, 5.979], [3.384, 2.216, 8.162], [7.768, 0.681, 8.716], [3.17, 9.232, 7.466], [5.41, 7.195, 6.708], [4.374, 3.964, 10.064], [7.324, 5.807, 10.057], [0.661, 10.084, 13.208], [5.585, 6.609, 8.222], [2.811, 0.039, 6.573], [3.078, 1.042, 10.772], [9.612, 7.793, 6.988], [8.996, 4.578, 7.864], [4.389, 8.449, 6.776], [5.712, 3.369, 8.075], [1.883, 7.68, 16.429], [4.225, 0.082, 22.144], [4.771, 3.345, 18.139], [5.697, 0.084, 20.76], [3.088, 10.375, 18.374], [2.932, 8.84, 22.517], [8.217, 7.082, 20.565], [6.735, 8.867, 18.932], [4.032, 8.492, 18.445], [2.5, 3.211, 14.719], [8.22, 3.583, 20.566], [9.979, 6.959, 17.735], [4.225, 3.583, 22.147], [6.809, 5.336, 21.051], [1.752, 10.115, 16.651], [0.026, 8.791, 17.405], [5.692, 7.084, 20.757], [0.126, 1.832, 22.568], [0.125, 8.834, 22.57], [6.529, 3.203, 14.254], [8.52, 4.625, 17.239], [6.739, 3.756, 17.886], [9.545, 8.424, 15.642], [1.698, 5.282, 18.919], [2.972, 0.084, 20.559], [5.373, 8.832, 22.572], [1.783, 0.741, 13.098], [9.477, 3.583, 22.148], [6.547, 5.409, 18.971], [1.558, 5.337, 21.045], [2.191, 1.709, 18.772], [7.071, 0.849, 16.255], [2.403, 3.949, 16.537], [1.562, 1.835, 21.044], [0.441, 7.086, 20.754], [6.705, 9.17, 15.076], [6.812, 1.833, 21.052], [7.051, 1.987, 18.891], [9.0, 10.17, 17.417], [5.085, 0.399, 15.437], [8.732, 6.312, 16.187], [5.697, 3.584, 20.76], [6.962, 7.044, 16.796], [1.561, 8.836, 21.043], [0.446, 0.085, 20.754], [0.124, 5.334, 22.57], [5.37, 5.334, 22.573], [7.874, 6.881, 14.266], [2.91, 3.562, 18.389], [9.475, 7.084, 22.147], [8.223, 0.077, 20.567], [5.282, 6.731, 14.654], [1.515, 8.867, 18.894], [3.68, 1.749, 15.303], [7.054, 0.182, 18.176], [2.97, 3.586, 20.563], [9.48, 0.081, 22.146], [8.183, 5.336, 22.521], [8.186, 1.836, 22.522], [8.487, 10.107, 15.356], [2.93, 5.339, 22.516], [4.153, 6.041, 17.718], [9.849, 5.358, 14.668], [6.81, 8.834, 21.05], [2.965, 7.093, 20.561], [0.444, 3.586, 20.755], [2.933, 1.836, 22.516], [4.222, 7.085, 22.145], [5.374, 1.833, 22.573], [2.576, 7.028, 18.297], [6.041, 3.911, 15.967], [8.183, 8.833, 22.523], [5.777, 7.162, 18.322], [4.316, 4.981, 16.186], [4.926, 0.3, 17.565], [8.436, 3.04, 14.581], [9.55, 7.002, 13.403], [8.801, 5.848, 11.088], [9.474, 7.519, 11.409], [10.068, 0.372, 8.304], [6.249, 4.344, 9.782], [9.936, 5.195, 18.538], [1.533, 10.392, 9.946], [4.239, 3.788, 11.772], [0.565, 2.977, 14.421]]}, "structure_after_r2SCAN": {"cell_angstrom": [10.5, 10.5, 28.0], "elements": "O Si Si Si O O O Si O O O Si Si O Si O Si Si Si O Si O O Si O O O Si Si O O O O O Si O O Si O O Si O O O O Si O O Si O O O O Si O Si O O O Si Si O O Si O O O O O O O O Hf O O Hf O O O O Hf O O Hf Hf O Hf O O O Hf O Hf O O O O O Hf O Hf O O O Hf O O Hf O O Hf Hf O O Hf O O O O Hf Hf O O O O Hf O Hf O O Hf O O O Hf O O O Hf O Hf O O Hf Li O O Li Li O Li Li Li Li Li O", "tags": "111000111110010001101110010110011100010110000011001010110000011100100001212122111212211222111112212121112212111121222211221111222212112222221121111111111111", "positions_angstrom": [[2.689, 3.127, 12.526], [4.537, 5.858, 13.542], [6.623, 7.05, 9.39], [1.159, 3.825, 6.216], [6.919, 7.622, 6.231], [6.469, 1.469, 6.453], [10.039, 4.151, 10.11], [9.703, 2.959, 11.181], [9.663, 0.17, 13.787], [5.863, 1.5, 13.859], [4.113, 6.782, 12.251], [8.874, 3.632, 6.541], [10.361, 4.846, 8.716], [3.74, 9.426, 15.17], [3.841, 4.795, 6.019], [1.033, 4.197, 7.802], [7.846, 0.888, 7.13], [7.498, 0.705, 10.309], [4.242, 10.526, 10.318], [4.77, 3.497, 5.62], [6.435, 7.864, 14.319], [8.308, 2.085, 10.834], [1.276, 9.06, 14.146], [8.081, 8.376, 7.115], [1.217, 0.791, 8.452], [6.068, 8.444, 12.832], [1.856, 8.238, 7.633], [2.199, 9.155, 15.506], [9.688, 8.947, 10.758], [8.982, 2.022, 6.834], [10.392, 9.069, 9.085], [5.552, 4.668, 13.008], [5.689, 7.916, 10.357], [3.996, 9.375, 11.44], [2.26, 1.358, 7.35], [3.602, 4.779, 7.618], [3.718, 9.927, 8.843], [9.666, 3.934, 14.119], [2.317, 4.683, 5.427], [8.391, 9.96, 10.826], [2.057, 1.838, 11.867], [7.567, 8.204, 8.674], [1.594, 2.268, 6.201], [10.159, 4.002, 5.589], [4.715, 6.122, 5.698], [6.066, 3.047, 6.503], [3.342, 5.102, 14.274], [5.835, 0.589, 10.422], [0.318, 7.854, 8.108], [0.245, 6.421, 8.882], [0.404, 9.696, 11.598], [8.157, 9.908, 6.574], [0.55, 2.054, 11.185], [4.162, 3.597, 8.561], [9.447, 3.926, 12.448], [4.946, 8.092, 11.753], [7.372, 3.883, 5.979], [3.384, 2.216, 8.162], [7.768, 0.681, 8.716], [3.17, 9.232, 7.466], [5.41, 7.195, 6.708], [4.368, 3.966, 10.064], [7.325, 5.802, 10.043], [0.586, 10.18, 13.19], [5.585, 6.609, 8.222], [2.811, 0.039, 6.573], [3.053, 1.094, 10.761], [9.612, 7.793, 6.988], [8.996, 4.578, 7.864], [4.389, 8.449, 6.776], [5.712, 3.369, 8.075], [1.755, 7.853, 16.43], [4.092, 0.298, 22.121], [4.61, 3.589, 18.146], [5.564, 0.299, 20.736], [2.96, 10.578, 18.358], [2.799, 9.056, 22.493], [8.084, 7.298, 20.542], [6.618, 9.075, 18.897], [3.909, 8.714, 18.464], [2.4, 3.337, 14.706], [8.088, 3.798, 20.543], [9.839, 7.14, 17.711], [4.092, 3.799, 22.124], [6.676, 5.552, 21.027], [1.656, 10.297, 16.596], [-0.1, 8.96, 17.358], [5.559, 7.3, 20.734], [-0.007, 2.048, 22.544], [-0.008, 9.05, 22.546], [6.423, 3.304, 14.261], [8.366, 4.803, 17.218], [6.574, 3.942, 17.888], [9.424, 8.606, 15.593], [1.577, 5.49, 18.892], [2.839, 0.3, 20.535], [5.24, 9.048, 22.549], [1.743, 0.803, 13.071], [9.344, 3.798, 22.124], [6.413, 5.622, 18.942], [1.426, 5.553, 21.022], [2.048, 1.909, 18.744], [6.951, 1.029, 16.219], [2.305, 4.113, 16.494], [1.429, 2.051, 21.02], [0.308, 7.302, 20.731], [6.62, 9.321, 15.069], [6.679, 2.049, 21.029], [6.909, 2.185, 18.867], [8.884, 10.354, 17.366], [4.979, 0.524, 15.422], [8.622, 6.465, 16.171], [5.564, 3.8, 20.737], [6.851, 7.226, 16.75], [1.428, 9.051, 21.019], [0.313, 0.301, 20.73], [-0.009, 5.55, 22.546], [5.237, 5.55, 22.55], [7.777, 7.007, 14.254], [2.743, 3.762, 18.377], [9.342, 7.3, 22.123], [8.09, 0.293, 20.543], [5.186, 6.853, 14.652], [1.377, 9.083, 18.861], [3.576, 1.876, 15.255], [6.948, 0.382, 18.15], [2.837, 3.801, 20.54], [9.347, 0.297, 22.123], [8.05, 5.552, 22.497], [8.053, 2.051, 22.498], [8.385, 10.299, 15.319], [2.797, 5.555, 22.493], [4.039, 6.287, 17.656], [9.74, 5.459, 14.633], [6.678, 9.05, 21.027], [2.832, 7.309, 20.537], [0.312, 3.802, 20.731], [2.8, 2.052, 22.492], [4.089, 7.301, 22.122], [5.241, 2.049, 22.549], [2.473, 7.241, 18.302], [5.902, 4.029, 15.952], [8.05, 9.049, 22.5], [5.667, 7.37, 18.288], [4.162, 5.136, 16.187], [4.804, 0.485, 17.532], [8.333, 3.142, 14.568], [9.456, 7.081, 13.393], [8.799, 5.841, 11.096], [9.441, 7.536, 11.39], [10.062, 0.371, 8.345], [6.241, 4.335, 9.835], [9.745, 5.396, 18.579], [1.526, 10.396, 9.97], [4.133, 3.935, 11.779], [0.465, 3.066, 14.436]]}, "run_times": ["melt and quench of 2 cells with the learned potential PET-MAD, 64 runs (156 atoms): 1,979 to 5,468 s each on 4 vCPUs (AMD EPYC, Intel Xeon).", "r²SCAN relaxation, 126 runs (156 atoms): 79 to 797 s each on 16 vCPUs (AMD EPYC, Intel Xeon).", "HSE06 single point, 4 runs (156 atoms): 360 to 636 s each on 16 vCPUs (AMD EPYC, Intel Xeon)."]}